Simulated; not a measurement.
{"formula": "Gd2RuOsP2O2", "space_group": "P-4m2", "property": "Bader charges", "method": {"name": "r²SCAN, with Bader's analysis of the density", "program": "our DFT code", "known_error": "In our tests on over 100 crystals, our DFT code's and VASP's mean charges of an element differed by 0.01 e in the median, and by about 0.3 e at most, in perchlorates, where our DFT code's match a calculation with all the electrons."}, "notes": ["A Bader charge is not an oxidation state: in a salt it's usually smaller, and in an alloy it also counts how the atoms share the space.", "Our own script averages the atoms' charges, and gives any maximum of the density on a bond between two like atoms of a non-metal or metalloid to those atoms.", "Electrons between the atoms, as in an electride, count as an atom's unless the density has a maximum there.", "The values leave out spin–orbit coupling.", "The remaining notes are on the crystal's structure and ground state.", "r²SCAN can choose the wrong magnetic order in a metal."], "values": {"mean_charges_e": {"Gd": 2.05, "Ru": -0.13, "Os": -0.3, "P": -0.47, "O": -1.36}, "mean_basin_volumes_Å3": {"Gd": 15.3, "Ru": 16.5, "Os": 18.7, "P": 18.3, "O": 12.7}}, "structure": {"cell": {"a": 3.986, "c": 8.051}, "sites": [["Gd", "2g", 0, 0.5, 0.3625], ["Ru", "1a", 0, 0, 0], ["Os", "1b", 0.5, 0.5, 0], ["P", "2g", 0, 0.5, 0.8516], ["O", "1c", 0.5, 0.5, 0.5], ["O", "1d", 0, 0, 0.5]], "relaxed_in": "r²SCAN", "starting_structure": "a calculated one from the Open Quantum Materials Database"}, "ground_state": {"method": "r²SCAN", "program": "our DFT code", "energy_above_hull_meV_per_atom": 0, "magnetic_order": "antiferromagnetic"}, "run_times": {"this_property": ["Our DFT code, r²SCAN single point with Bader charges (8 atoms, 648 k-points, spin-polarised): 56 s on 16 vCPUs (Intel Xeon)."]}}